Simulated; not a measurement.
{"formula": "Ra2Mn(OH)6", "space_group": "P2_1/c", "property": "Bader charges", "method": {"name": "r²SCAN+U (U = 1.7 eV on Mn), with Bader's analysis of the density", "program": "our DFT code", "known_error": "In our tests on over 100 crystals, our DFT code's and VASP's mean charges of an element differed by 0.01 e in the median, and by about 0.3 e at most, in perchlorates, where our DFT code's match a calculation with all the electrons."}, "notes": ["A Bader charge is not an oxidation state: in a salt it's usually smaller, and in an alloy it also counts how the atoms share the space.", "Our own script averages the atoms' charges, and gives any maximum of the density on a bond between two like atoms of a non-metal or metalloid to those atoms.", "The values leave out spin–orbit coupling.", "The remaining notes are on the crystal's structure and ground state.", "Nearly all the compounds of Ra from which the hull is built are copies of like elements' compounds, so a missing competing phase is likelier than usual.", "In our tests on oxides of divalent Mn or Ni, the gap in r²SCAN with a U was mostly too narrow, by up to 1.8 eV.", "r²SCAN+U can choose the wrong magnetic order, or give one to a crystal that really has none."], "values": {"mean_charges_e": {"Ra": 1.67, "Mn": 1.55, "O": -1.35, "H": 0.54}, "mean_basin_volumes_Å3": {"Ra": 26.7, "Mn": 10.3, "O": 15.9, "H": 2.4}}, "structure": {"cell": {"a": 6.156, "b": 6.434, "c": 10.659, "beta": 124.73}, "sites": [["Ra", "4e", 0.2645, 0.0533, 0.7468], ["Mn", "2a", 0, 0, 0], ["O", "4e", 0.1766, 0.0136, 0.2459], ["O", "4e", 0.2227, 0.7264, 0.0309], ["O", "4e", 0.3463, 0.2178, 0.0407], ["H", "4e", 0.2817, 0.1672, 0.4697], ["H", "4e", 0.32, 0.7158, 0.9852], ["H", "4e", 0.328, 0.5723, 0.8152]], "relaxed_in": "r²SCAN+U (U = 1.7 eV on Mn)", "starting_structure": "a guess, made by putting other elements into another crystal's structure, with its cell estimated from like compounds, by learned potentials and a fit to DFT's volumes"}, "ground_state": {"method": "r²SCAN+U", "program": "our DFT code", "energy_above_hull_meV_per_atom": 0, "magnetic_order": "antiferromagnetic"}, "run_times": {"this_property": ["Our DFT code, r²SCAN+U single point with Bader charges (30 atoms, 120 k-points, spin-polarised): 1.9 min on 16 vCPUs (Intel Xeon)."]}}